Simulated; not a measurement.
{"property": "core-level binding energies and their shifts (XPS)", "surface": "hydroxylated α-Al₂O₃(0001), with 15.3 bridging OH per nm²", "species": "S (sulfur atom), adsorbed whole. It is bonded to 1 O of the surface. It accepts 2 hydrogen bonds.", "structure_from": "r²SCAN+rVV10 in our DFT code relaxed it, after a search with a learned potential. It's the lowest structure found in which the adsorbate stays whole, and its reactions, which may lead lower, weren't searched for. In that functional it lies at -1.53 eV from the clean slab and the free adsorbate.", "series": ["Core levels after adsorption of single atoms on hydroxylated α-Al₂O₃(0001), with 15.3 bridging OH per nm², changing the element", "Core levels after adsorption of S on hydroxylated crystalline oxides, changing the oxide", "Core levels after adsorption of S on the metals, nitrides and oxides that meet in selective deposition, changing the surface", "Core levels after adsorption of S on α-Al₂O₃(0001), changing how the surface is ended"], "slab": "The slab was cut from the bulk crystal, with 4 Al–O₃–Al layers, of which the lowest is held. Each outer Al was replaced by three H. Its back is bare and relaxed. Here its cell has 49 Al, 84 O, 21 H and S in all, on 1.37 nm², which makes 0.73 of the added species per nm².", "definition": "A binding energy is the energy that takes one electron out of that atom's core shell, with the other electrons relaxed and the nuclei held, as in the main line of an X-ray photoelectron spectrum (XPS). It counts from the clean face's vacuum level, with the substrate's own lines held where they are on the clean face, as spectra are aligned in practice. A measured spectrum counts from the sample's Fermi level, and so lies several eV lower, so it's the distances between the lines here, the substrate's included, that compare with one. A shift is this line less the other, so that a positive one is a higher binding energy. Its initial-state part is the change in the depth of the shell's Kohn–Sham level without a hole, and its final-state part is the rest, which is negative where the hole is better screened. Satellites, multiplets and vibrations are left out.", "method": "Plane-wave PAW DFT in VASP 6.6.1, in r²SCAN, HSE06 and PBEsol, all on that one structure, with a cutoff of 450 eV, real-space projectors, Gaussian smearing of 0.05 eV, the Γ point, and the Coulomb kernel cut off across the vacuum. The PAW files are Al_GW, O, H and S_GW. Each energy is the difference of two self-consistent total energies, with and without the hole (ΔSCF). The hole is spherical and has no spin, and the rest of the core is frozen. The runs have no spin. The electron leaves the slab. Our own classical correction turns the thin slab, with a hole in every cell, into a thick solid with one hole. It treats the hole as a charge in a layered dielectric (after Komsa and Pasquarello, Phys. Rev. Lett. 110, 095505, 2013), whose permittivity is the slab's own answer to a field in r²SCAN. With a hole the bands' fillings are held, with few or no empty bands, so VASP's warnings of too few bands and of their order are expected. The energy is minimised until a step gains under 3 meV, or for at most 16 steps (twice, if those still gain over 30), in PBEsol from the ground state's orbitals, and then in each other functional from the last one's. That aims at the state which grows out of the ground state, though where the hole pulls an empty level down, electrons can drift into it. Charges are Bader's, from critic2, and count the hole's own. They're only a rough guide to a shift, since a hole makes its atom's basin swell, and the border between two atoms of one element moves easily. So a species' gain of Bader electrons overstates what the hole draws from the slab, most of all where its atom is bonded to the surface. A bond here is a distance within about 0.4 Å of the sum of two covalent radii.", "scale": "The calculation gives only differences, so each functional is made to match one measured line of each element, which no shift depends on: S 2p3/2 at 170.2 eV in H2S gas (as given by Jolly, 1980); O 1s at 539.9 eV in H2O gas (as given by Ozaki et al., 2016); Al 2p3/2 at 72.7 eV from the Fermi level in aluminium (as given by Preobrajenski et al., 2021), with HSE06 made to match r²SCAN on AlCl3 gas instead. ", "known_errors": "Our lab check was on OH, water and small molecules on oxides, half of them on TiO₂. r²SCAN missed 14 measured shifts between two lines of one element in one sample by 0.30 eV on average, or 11% of their mean size (HSE06 by 0.31 eV and PBEsol by 0.29 eV), and by 1.1 at most, and had the right sign in 14 of the 14 of 0.2 eV or more. It missed 4 distances between lines of unlike elements by 0.34 eV on average, or 0.16% (HSE06 by 0.26 eV and PBEsol by 0.53 eV), and by 0.5 at most. That met our own marks. It had no case like this one, with such a species on this sort of substrate, so these values' errors may be larger. The scale of Al is set in a metallic crystal, and carries over to other materials less well. On such scales r²SCAN's binding energies of gases were off from measurements by -0.1 to +0.1 eV for Sn, -1.2 to -0.3 eV for Ti, -1.1 to -0.3 eV for Cr, +0.3 to +0.4 eV for Fe and +0.2 to +0.9 eV for Co (at most 0.3%), and no other element was tested. A distance between such a line and another element's has that error too, and shifts between like compounds should be surer. On the molecules by which we chose the PAW files, r²SCAN's shifts differed on average from those of all-electron PySCF, whose whole core relaxes, by 0.29 eV for S (6%; 6 molecules; 0.05 eV in the final-state part alone), 0.03 eV for O (2%; 8 molecules; 0.05 eV in the final-state part alone) and 0.15 eV for Al (6%; 6 molecules; 0.09 eV in the final-state part alone). In tests on a few insulators and semiconductors, a line moved by 0.03 eV on average and 0.16 at most with the holes twice as far apart, at the same coverage (21 holes, in PBEsol); by 0.03 eV on average and 0.10 at most with a thicker slab (9 holes, in PBEsol); by 0.01 eV on average and 0.08 at most with a finer k-mesh (15 holes, in PBEsol); by 0.03 eV on average and 0.13 at most with a cutoff of 600 eV and exact projectors (9 holes, in r²SCAN). Between our thin slabs of one compound, the distance of the substrate's own lines from each other varies by up to about 0.4 eV (0.7 in SrTiO₃). No shift of a surface species from a free molecule was checked against measurements, and such a one also has the error of the face's vacuum level. The lines are for this coverage, and include the field of the species in the other cells. In three PBEsol tests outside metals, a quarter of the coverage moved a line by 0.14 to 0.37 eV, or 14 to 27% of the species' change to the vacuum level. A line also depends on its structure: bonds 0.02 Å shorter moved one molecule's Hf 4f by 0.22 eV.", "substrate": {"about": "Its own lines are of a hole on one atom near the clean slab's middle, which is only 4 Å under its outermost atoms, moved by their initial-state shifts to the mean of that element's atoms there.", "binding_energy_eV": {"Al 2p3/2": {"r²SCAN": 77.52, "HSE06": 77.42, "PBEsol": 77.28}, "O 1s": {"r²SCAN": 534.24, "HSE06": 534.16, "PBEsol": 534.34}}, "standard_deviation_of_those_atoms'_levels_in_r²SCAN_eV": {"Al": 0.13, "O": 0.04}, "electronic_permittivity_in_the_slab's_middle_in_r²SCAN": 3.2, "change_of_the_vacuum_level_from_the_clean_face's_in_r²SCAN_eV": 0.68}, "lines": [{"line": "S 2p3/2", "atom": "S1", "which_is": "S, bonded to O of the surface", "atoms_like_it_with_itself": 1, "bond_lengths_ang": {"surface O": [1.79]}, "hydrogen_bonds": ["accepted from O, 2.32 Å from the H", "accepted from O, 2.36 Å from the H"], "height_over_the_clean_face's_outermost_heavy_atom_ang": 1.8, "doubt": "Its energy was slow to settle, probably as electrons drifted into a level that the hole pulls down. So every functional's value may include some or all of that transfer, and a measured line may be split, or lie higher. ", "binding_energy_eV": {"r²SCAN": 166.22, "HSE06": 166.34, "PBEsol": 166.27}, "shifts": [{"from": "free H2S's S bonded to 2 H", "eV": {"r²SCAN": -3.98, "HSE06": -3.86, "PBEsol": -3.93}, "initial-state_part_in_r²SCAN_eV": -1.75, "final-state_part_in_r²SCAN_eV": -2.23}], "in_r²SCAN": {"bader_charge_without_and_with_the_hole_e": [-0.22, 0.18], "species'_gain_of_bader_electrons_with_the_hole": 0.6, "correction_for_the_hole's_images_already_included_eV": 2.28}}, {"line": "O 1s", "atom": "O2", "which_is": "surface O bonded to H and 2 Al, and to S of the species", "atoms_like_it_with_itself": 1, "bond_lengths_ang": {"H": [1.0], "Al": [1.92, 2.14], "species S": [1.79]}, "hydrogen_bonds": ["donated to O, 1.89 Å from the H", "donated to O, 2.02 Å from the H"], "height_over_the_clean_face's_outermost_heavy_atom_ang": 0.0, "binding_energy_eV": {"r²SCAN": 537.4, "HSE06": 537.27, "PBEsol": 537.38}, "shifts": [{"from": "the substrate's own line", "eV": {"r²SCAN": 3.16, "HSE06": 3.11, "PBEsol": 3.04}, "initial-state_part_in_r²SCAN_eV": 2.99, "final-state_part_in_r²SCAN_eV": 0.17}], "in_r²SCAN": {"bader_charge_without_and_with_the_hole_e": [-1.34, null], "correction_for_the_hole's_images_already_included_eV": 2.24}}], "agreement_of_the_functionals": {"shifts_whose_sign_they_agree_on": 2, "shifts_whose_sign_they_disagree_on": 0, "their_mean_span": "0.12 eV, or 3% of the shifts' mean size"}, "clean_face's_top_atoms'_binding_energies_in_r²SCAN_eV": ["O bonded to H and 2 Al, 0.0 Å deep: 535.89", "O bonded to 4 Al, 2.2 Å deep: 534.48"], "structure": {"about": "In Å, with z along the outward normal. The atoms with lines are numbered, and the rest of the species and the slab's nearest atoms follow.", "cell_ang": [[12.576, 0.0, 0.0], [-6.288, 10.891, 0.0], [0.0, 0.0, 19.0]], "atoms": ["S1 0.00 0.00 0.00", "O2 0.25 0.05 -1.77", "H 1.04 0.65 -1.88", "Al 0.52 -1.57 -2.76", "Al -1.33 0.58 -3.12", "H -1.23 1.71 -0.97", "H -2.13 -0.27 -0.99", "O -1.51 2.00 -1.86", "O 1.62 -0.56 -3.95", "O -0.85 -1.02 -3.96", "H 2.10 -1.72 -0.94", "O -2.41 -0.41 -1.91", "O 2.93 0.49 -1.85", "O 2.03 -1.98 -1.86", "O -0.10 1.69 -3.97", "O 1.15 2.67 -1.89", "O -0.64 -2.61 -1.86", "H -0.38 -2.74 -0.94", "H 1.30 2.75 -0.95", "H 3.17 0.27 -0.95", "Al -0.40 3.16 -2.70", "Al 3.23 -1.01 -3.03", "Al 1.42 1.07 -4.83"]}, "run_times": ["the ground state of a slab in VASP, in PBEsol and then r²SCAN and then HSE06, with its answer to a field (155 atoms): 1,309 s on 16 vCPUs (AMD EPYC).", "a core hole of a slab in VASP, in PBEsol and then r²SCAN and then HSE06, 2 runs (155 atoms): 913 to 1,328 s each on 16 vCPUs (AMD EPYC)."]}